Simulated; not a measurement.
{"material": "amorphous Co₆₀Fe₂₉P₁₁", "nominal_atomic_percent": {"Co": 60.0, "Fe": 29.0, "P": 11.0}, "how_its_cells_were_made": "The learned potential PET-OMat-S 1.0 cooled 4 melts of about 100 atoms (starting temperature 1700 K) at 18 to 57 K/ps, with its pressure corrected to DFT's, to 45% of their starting temperature, and then to 300 K in a few ps. VASP, in r²SCAN at one k-point, with collinear spin from a ferromagnetic start, then relaxed each glass's atoms and volume at 0 K. So fast a quench leaves more disorder than a real glass has, and the composition may really crystallise or unmix.", "cell": "Number 1 of 4. One cell's values scatter about the glass's.", "atoms_in_the_cell": {"Co": 59, "Fe": 29, "P": 11}, "structure": {"method": "A learned potential's quench, relaxed in r²SCAN by VASP.", "cubic_cell_side_angstrom": 10.401, "positions_angstrom": {"Co": [[6.85, 4.5, 1.48], [0.79, 1.53, 2.7], [3.45, 9.32, 9.91], [1.72, 4.27, 8.13], [8.03, 2.87, 10.29], [2.24, 9.65, 3.05], [8.31, 6.14, 5.02], [5.76, 10.06, 9.81], [7.98, 9.1, 0.56], [4.41, 0.08, 7.87], [8.45, 8.27, 3.35], [8.41, 2.33, 7.85], [4.25, 6.82, 6.35], [8.97, 5.09, 0.49], [10.26, 5.92, 9.1], [1.55, 8.48, 1.05], [10.07, 3.5, 9.34], [3.73, 3.02, 5.15], [0.52, 9.82, 4.59], [0.69, 2.23, 7.26], [5.73, 7.99, 0.35], [1.07, 6.08, 0.94], [6.83, 6.8, 6.91], [9.85, 1.45, 0.66], [5.62, 5.29, 5.14], [4.45, 0.42, 1.52], [3.78, 1.27, 9.76], [6.96, 0.98, 1.02], [5.02, 6.53, 2.51], [6.02, 1.83, 9.2], [7.46, 6.92, 1.5], [3.87, 3.67, 9.36], [9.24, 1.03, 4.13], [3.65, 4.56, 6.86], [7.11, 8.78, 8.36], [9.69, 7.55, 0.7], [8.15, 4.77, 8.51], [1.32, 1.72, 4.97], [7.51, 4.29, 6.39], [7.65, 3.9, 3.96], [2.7, 7.13, 2.72], [0.39, 7.63, 2.97], [2.94, 8.52, 7.47], [4.47, 9.68, 4.0], [7.39, 1.83, 5.59], [0.61, 8.77, 6.81], [6.17, 9.15, 2.42], [5.55, 5.33, 8.06], [2.22, 3.49, 3.39], [10.16, 9.79, 2.17], [0.44, 5.9, 4.95], [1.64, 3.89, 5.77], [2.9, 2.61, 1.27], [3.35, 7.04, 0.25], [9.27, 5.63, 2.75], [0.1, 9.74, 10.16], [3.08, 2.12, 7.36], [4.99, 7.78, 8.55], [1.67, 2.21, 9.57]], "Fe": [[1.62, 6.34, 6.88], [9.41, 8.49, 8.65], [6.77, 0.41, 7.27], [9.32, 6.69, 7.12], [4.84, 3.96, 3.04], [5.51, 2.92, 7.23], [4.91, 0.97, 5.59], [3.32, 1.37, 3.38], [6.97, 10.07, 4.67], [3.23, 4.95, 1.63], [6.12, 1.54, 3.17], [10.16, 3.67, 3.98], [3.18, 5.55, 4.51], [8.14, 8.69, 6.16], [5.22, 5.7, 0.1], [5.27, 8.97, 6.28], [2.54, 8.03, 5.02], [5.26, 2.73, 0.97], [8.52, 2.59, 2.25], [7.59, 6.79, 9.51], [6.22, 7.65, 4.55], [2.63, 10.38, 5.9], [9.98, 4.45, 6.89], [1.4, 7.72, 9.19], [8.1, 0.42, 9.36], [1.97, 0.45, 0.93], [9.56, 0.31, 6.64], [0.38, 3.6, 1.49], [1.78, 10.39, 8.43]], "P": [[10.15, 1.17, 8.89], [4.0, 8.64, 1.77], [9.42, 2.55, 5.76], [5.87, 3.11, 4.93], [8.06, 10.37, 2.59], [1.19, 5.4, 3.0], [6.97, 5.82, 3.31], [9.97, 7.83, 5.05], [3.37, 6.2, 8.52], [6.3, 3.96, 9.54], [1.82, 4.33, 10.28]]}}, "density": {"method": "The volume that VASP's r²SCAN gave after the learned potential's quench.", "known_error": "Against 31 measured amorphous metals it was 3% high on average, and its root-mean-square error in a change was 9%.", "g_per_cm3": 8.02}}